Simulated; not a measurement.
{"formula": "SbSiSe3", "space_group": "R-3", "property": "surface energy and band edges", "of": {"face": "(0 0 0 1)", "termination": "3 Se, with Si at 0.70 Å beneath it as cut"}, "method": {"name": "r²SCAN+rVV10 on a slab, with HSE06 for the band edges that are marked so", "program": "dft", "known_error": "In our tests on ten faces, ionisation energies were on average 0.4 eV off in HSE06 and 0.8 in r²SCAN, and up to 1.1 and 1.7 too low (MgO), and seven faces' affinities 0.3 and 0.4 eV off on average, and up to 0.9 and 1.2; the surface energy is untested."}, "notes": ["Layers, chains or molecules can stay where the learned potential left them, with forces under the limit, so the outer atoms' moves are unsure.", "The cut breaks no bond between nearest neighbours.", "The slab is bare and stoichiometric. A learned potential (PET-OMat) chose its cut and starting positions, from which r²SCAN+rVV10 relaxed it, with its middle held. A reconstruction may have been missed.", "The values leave out spin–orbit coupling.", "The remaining notes are on the crystal's structure and ground state.", "Without spin–orbit coupling, a narrow gap in r²SCAN+rVV10 of a compound of Sb, Te, Hg or Tl can be too wide as well as too narrow."], "structure": {"cell": {"a": 6.701, "c": 20.375}, "sites": [["Sb", "6c", 0, 0, 0.1663], ["Si", "6c", 0, 0, 0.4439], ["Se", "18f", 0.0004, 0.3259, 0.5902]], "relaxed_in": "r²SCAN+rVV10", "starting_structure": "a guess, made by putting other elements into a known structure and scaling its cell", "slab": {"atoms": 30, "thickness_A": 20.4, "surface_cell": {"a": 6.7, "b": 6.7, "gamma": 120.0}}}, "values": {"surface_energy_J_per_m2": 0.14, "cleavage_energy_meV_per_A2": 17.7, "ionisation_energy_eV": 5.1, "electron_affinity_eV": 4.37, "ionisation_energy_hse06_eV": 5.25, "electron_affinity_hse06_eV": 4.27, "gap_at_face_eV": 0.73, "tensile_surface_stress_averaged_over_directions_N_per_m": 0.1, "outer_atoms_move_out_from_slab_middle_A": {"Se": 0.01}}, "ground_state": {"method": "r²SCAN+rVV10", "program": "dft", "energy_above_hull_meV_per_atom": 24, "magnetic_order": "none"}, "run_times": {"this_property": ["The learned potential PET-OMat, first guess at the structure, which DFT may not use (10 atoms): 8 s on 4 vCPUs (Intel Xeon).", "The learned potential PET-OMat, screening and relaxations of candidate slabs, 3 runs (at most 128 atoms): from 48 s (1 face) to 2.9 min (14 faces) on 16 vCPUs, summing to 5.5 min.", "r²SCAN+rVV10 relaxation in a fixed cell, 6 runs (cell with vacuum): from 10 s (20 atoms, 16 k-points, 4 steps) to 2.2 min (70 atoms, 8 k-points, 6 steps) on 16 vCPUs (AMD EPYC), summing to 5.4 min.", "r²SCAN+rVV10 single point, 9 runs: from 8 s (20 atoms, 25 k-points, cell with vacuum) to 62 s (70 atoms, 10 k-points, cell with vacuum) on 16 vCPUs (AMD EPYC), summing to 4.5 min.", "r²SCAN+rVV10 single point, 3 runs: from 11 s (10 atoms, 5×5×5 k-mesh) to 23 s (10 atoms, 135 k-points) on 4 vCPUs (AMD EPYC), summing to 49 s.", "r²SCAN+rVV10 single point with band energies, 3 runs (cell with vacuum): from 25 s (30 atoms, 25 k-points, bands at 8 k-points) to 2.1 min (70 atoms, 10 k-points, bands at 17 k-points) on 16 vCPUs (AMD EPYC), summing to 4.2 min.", "r²SCAN+rVV10 single point with band energies, 2 runs (10 atoms, bands at 1 k-point): 7 s (81 k-points) and 9 s (4×4×4 k-mesh) on 4 vCPUs (AMD EPYC).", "HSE06 single point with band energies (10 atoms, 4×4×4 k-mesh, bands at 1 k-point): 37 s on 16 vCPUs (AMD EPYC).", "HSE06 single point, 2 runs (cell with vacuum): 4.0 min (20 atoms, 9 k-points) and 23 min (30 atoms, 6 k-points) on 16 vCPUs (AMD EPYC).", "HSE06 single point (50 atoms, 6 k-points, cell with vacuum): 3.6 h on 32 vCPUs (AMD EPYC).", "Together these used 127 vCPU-hours.", "These runs were for 3 cuts of its faces together."]}}